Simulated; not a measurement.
{"material": "Pa-3 CuS₂(100) on I4₁/amd Sn(110)", "family": "joints between two conductors", "design": {"substrate": "Sn", "film": "CuS2", "fit": 1}, "method": "One abrupt interface between two stoichiometric slabs in vacuum, at 0 K, with the film strained to the substrate. Indices are on the axes of each space group's standard setting. Each crystal was relaxed beforehand in r²SCAN+rVV10 in VASP. The learned potential PET-MAD ranked its faces and endings, and with D3 chose the arrangement, and but for magnetic metals and some other magnets set the film's thinning and inner displacements and each slab's far face, which DFT holds as they are. r²SCAN+rVV10 in our DFT code (PAW, 480 eV, dipole correction) relaxed up to 6 Å on each side of the interface, and the same atoms of each slab alone, for up to three pairs of endings. The values are those of the pair with the highest work of separation less the cost of its two cuts, which is the potential's less what the bare slabs gain in DFT.", "check_against_measurements": {"summary": "The works were compared with published values for 30 pairs. The 6 pairs of solid elements, whose values rest on estimated surface energies, were 0.27 J/m² off (root mean square), but the 24 of a metal on a carbide, nitride or boride, mostly measured as liquid drops and then raised by 28% (the median by which the solid metals' calculated surface energies exceed their liquids' measured surface tensions), were 1.3 J/m² too high on average, and their differences hardly beat predicting none (1.15 against 1.26 J/m²). The work functions of 41 faces, nearly all of elements, were 0.31 eV off, and 0.11 eV too low on average. Works between other compounds, and the distance, are unchecked. About a fifth of the library was added after this comparison: most of its magnets, ordered alloys and semimetals, every crystal of over 24 atoms, and those with Pr, Nd or a noble gas.", "properties": {"work of separation": {"bar": "missed, with an error in a change of 1.18 J/m², against a bar of 0.45 and 1.44 for predicting no change", "least_change_taken_as_resolved": "1.45 J/m²"}, "contact potential": {"bar": "missed, with an error in a change of 0.41 eV, against a bar of 0.30 and 0.82 for predicting no change", "least_change_taken_as_resolved": "0.45 eV"}}}, "warnings": ["Nothing tests how far the two crystals would react in time, or whether this interface could be grown. Other faces, endings or oxygen contents can give very different values."], "caution": "Some of these results are doubtful; see the notes after them.", "substrate": {"formula": "Sn", "space_group": "I4_1/amd", "lattice_lengths_A": [5.836, 5.836, 3.185], "face": "(110)", "cells_in_the_ending": 1, "outer_planes_before_relaxing": "Sn, Sn at 2.1 Å", "bare_work_function_eV": 4.55}, "film": {"formula": "CuS2", "space_group": "Pa-3", "lattice_lengths_A": [5.761, 5.761, 5.761], "face": "(100)", "cells_in_the_ending": 1, "outer_planes_before_relaxing": "S₂, Cu₂ at 0.6 Å, S₂ at 1.2 Å, S₂ at 2.9 Å", "on_the_relaxed_bare_face": "each element's outermost atom lies at a depth of 0.0 Å for S and 0.8 Å for Cu", "note": "The lattice lengths are the unstrained crystal's, and the bare levels the strained film's.", "bare_work_function_eV": 5.29}, "fit": "4 cells of CuS₂(100) on 10 of Sn(110), with [011] along [1-10], in 131.5 Å² and 156 atoms; the film is strained by +1.3% and −2.2% in the plane and +1.0% along its normal", "values": {"work_of_separation_J_per_m2": 0.77, "shortest_distance_across_A": 2.65, "contact_potential_eV": 0.74}, "standard_errors": {}, "definitions": {"work_of_separation_J_per_m2": "The energy to part the interface into two relaxed slabs, with the film still strained.", "shortest_distance_across_A": "The shortest distance between an atom of the substrate and one of the film.", "contact_potential_eV": "The film's work function less the substrate's, on the bare faces that join."}, "search": ["the learned potential PET-MAD, with D3's dispersion, relaxed 32 placings, and has a work of separation of 0.80 J/m² for this one", "Sn ends, before relaxing and in one cell of its face, in Sn, Sn at 2.1 Å", "CuS₂ ends, before relaxing and in one cell of its face, in S₂, Cu₂ at 0.6 Å, S₂ at 1.2 Å, S₂ at 2.9 Å"], "other_endings": [], "bonding": "shortest distance across 2.65 Å (S–Sn, the film's atom first); contacts within 1.17 times their covalent radii and 0.7 Å of both atoms' shortest: S–Sn 5.3 per nm² at 2.65–2.83 Å, Cu–Sn 6.1 per nm² at 2.76–3.09 Å", "structure": {"cell_A": [[0.0, 8.254, 0.0], [-15.926, 0.0, 0.0], [0.0, 0.0, 35.84]], "symbols": "Sn Sn Sn Sn Sn Sn Sn Sn Sn Sn Sn Sn Sn Sn Sn Sn Sn Sn Sn Sn Sn Sn Sn Sn Sn Sn Sn Sn Sn Sn Sn Sn Sn Sn Sn Sn Sn Sn Sn Sn Sn Sn Sn Sn Sn Sn Sn Sn Sn Sn Sn Sn Sn Sn Sn Sn Sn Sn Sn Sn S S Cu Cu S S S S Cu Cu S S S S Cu Cu S S S S Cu Cu S S S S Cu Cu S S S S Cu Cu S S S S Cu Cu S S S S Cu Cu S S S S Cu Cu S S S S Cu Cu S S S S Cu Cu S S S S Cu Cu S S S S Cu Cu S S S S Cu Cu S S S S Cu Cu S S S S Cu Cu S S", "substrate_atoms": 60, "positions_from_the_learned_potential_A": [[-12.74, 4.13, 6.8], [-13.53, 6.2, 8.79], [-14.32, 4.13, 10.92], [-11.58, 6.34, 13.02], [-12.75, 4.36, 15.05], [-13.21, 6.71, 17.17], [-11.14, 0.01, 6.8], [-11.93, 2.07, 8.79], [-12.73, 0.0, 10.92], [-9.98, 2.1, 13.05], [-11.31, 0.21, 15.12], [-11.38, 2.51, 17.23], [-9.55, 4.13, 6.8], [-10.34, 6.2, 8.79], [-11.14, 4.13, 10.92], [-8.45, 6.26, 13.02], [-9.61, 4.24, 15.1], [-9.6, 6.7, 16.92], [-7.96, 0.01, 6.8], [-8.75, 2.07, 8.79], [-9.55, 0.0, 10.92], [-6.77, 2.24, 12.95], [-7.93, 0.24, 14.92], [-8.28, 2.19, 17.16], [-6.37, 4.13, 6.8], [-7.16, 6.2, 8.79], [-7.95, 4.13, 10.92], [-5.23, 6.27, 13.05], [-6.49, 4.32, 15.06], [-6.59, 6.33, 17.54], [-4.77, 0.01, 6.8], [-5.56, 2.07, 8.79], [-6.36, 0.0, 10.92], [-3.66, 2.1, 12.99], [-4.86, 0.2, 15.07], [-4.91, 2.5, 16.93], [-3.18, 4.13, 6.8], [-3.97, 6.2, 8.79], [-4.77, 4.13, 10.92], [-2.07, 6.31, 12.96], [-3.18, 4.25, 14.96], [-3.53, 6.45, 17.01], [-1.59, 0.01, 6.8], [-2.38, 2.07, 8.79], [-3.18, 0.0, 10.92], [-0.43, 2.18, 13.01], [-1.65, 0.16, 15.0], [-1.85, 2.13, 17.21], [-15.92, 4.13, 6.8], [-0.79, 6.2, 8.79], [-1.58, 4.13, 10.92], [-14.82, 6.21, 12.97], [-0.12, 4.36, 15.05], [-0.29, 6.52, 17.04], [-14.33, 0.01, 6.8], [-15.12, 2.07, 8.79], [-15.92, 0.0, 10.92], [-13.16, 2.2, 13.02], [-14.45, 0.12, 14.9], [-14.56, 2.47, 16.84], [-4.23, 2.75, 29.04], [-1.09, 1.88, 29.02], [-6.24, 7.96, 28.24], [-2.12, 8.12, 28.23], [-4.2, 1.01, 27.97], [-7.34, 1.85, 27.94], [-5.28, 3.86, 26.04], [-2.15, 3.01, 26.04], [-4.12, 5.94, 25.53], [-4.15, 1.78, 25.54], [-2.98, 7.99, 24.92], [-6.14, 0.57, 24.92], [-4.16, 2.68, 23.2], [-0.99, 1.82, 23.21], [-6.13, 8.01, 22.62], [-2.14, 8.08, 22.57], [-4.14, 1.01, 22.02], [-7.29, 1.76, 22.04], [-5.37, 4.05, 20.25], [-2.25, 3.21, 20.29], [-4.07, 5.96, 19.93], [-4.26, 2.02, 19.89], [-2.92, 0.24, 18.86], [-6.14, 0.87, 19.04], [-12.19, 2.75, 29.04], [-9.05, 1.88, 29.02], [-14.21, 7.96, 28.24], [-10.08, 8.12, 28.23], [-12.16, 1.01, 27.97], [-15.3, 1.85, 27.94], [-13.24, 3.86, 26.04], [-10.11, 3.01, 26.04], [-12.09, 5.94, 25.53], [-12.12, 1.78, 25.54], [-10.94, 7.99, 24.92], [-14.1, 0.57, 24.92], [-12.11, 2.59, 23.18], [-8.95, 1.75, 23.2], [-14.1, 7.96, 22.57], [-10.11, 7.93, 22.6], [-12.1, 0.88, 22.05], [-15.23, 1.81, 22.07], [-13.28, 3.77, 20.19], [-10.1, 2.85, 20.25], [-12.13, 5.82, 19.85], [-12.1, 1.68, 19.83], [-10.86, 7.78, 19.02], [-13.87, 0.45, 18.93], [-0.25, 6.88, 29.04], [-13.03, 6.0, 29.02], [-2.26, 3.83, 28.24], [-14.06, 3.99, 28.23], [-0.22, 5.13, 27.97], [-3.36, 5.98, 27.94], [-1.3, 7.99, 26.04], [-14.09, 7.13, 26.04], [-0.14, 1.81, 25.53], [-0.17, 5.91, 25.54], [-14.92, 3.86, 24.92], [-2.15, 4.7, 24.92], [-0.16, 6.8, 23.16], [-12.94, 5.87, 23.19], [-2.17, 3.92, 22.61], [-14.09, 3.86, 22.58], [-0.16, 5.12, 22.01], [-3.27, 6.03, 22.09], [-1.3, 8.23, 20.12], [-14.09, 7.07, 20.23], [-0.29, 2.03, 19.99], [-0.28, 6.12, 19.85], [-15.0, 3.73, 19.08], [-2.16, 4.96, 19.11], [-8.21, 6.88, 29.04], [-5.07, 6.0, 29.02], [-10.23, 3.83, 28.24], [-6.1, 3.99, 28.23], [-8.18, 5.13, 27.97], [-11.32, 5.98, 27.94], [-9.26, 7.99, 26.04], [-6.13, 7.13, 26.04], [-8.1, 1.81, 25.53], [-8.13, 5.91, 25.54], [-6.96, 3.86, 24.92], [-10.12, 4.7, 24.92], [-8.12, 6.75, 23.21], [-4.97, 6.01, 23.19], [-10.13, 3.79, 22.61], [-6.11, 3.9, 22.59], [-8.12, 5.02, 22.13], [-11.26, 5.85, 22.05], [-9.23, 7.79, 20.28], [-5.97, 7.26, 20.02], [-8.17, 1.59, 19.88], [-8.49, 5.67, 20.0], [-7.04, 4.2, 19.03], [-10.29, 4.54, 19.0]], "relaxed_positions_A": [[-12.74, 4.13, 6.8], [-13.53, 6.2, 8.79], [-14.32, 4.13, 10.92], [-11.63, 6.33, 12.97], [-12.75, 4.38, 14.99], [-13.24, 6.77, 17.17], [-11.14, 0.01, 6.8], [-11.93, 2.07, 8.79], [-12.73, 0.0, 10.92], [-10.02, 2.11, 13.06], [-11.38, 0.2, 15.04], [-11.48, 2.61, 17.35], [-9.55, 4.13, 6.8], [-10.34, 6.2, 8.79], [-11.14, 4.13, 10.92], [-8.57, 6.21, 13.01], [-9.62, 4.22, 15.19], [-9.59, 6.91, 16.85], [-7.96, 0.01, 6.8], [-8.75, 2.07, 8.79], [-9.55, 0.0, 10.92], [-6.78, 2.27, 12.87], [-7.77, 0.22, 14.74], [-8.56, 1.85, 17.1], [-6.37, 4.13, 6.8], [-7.16, 6.2, 8.79], [-7.95, 4.13, 10.92], [-5.28, 6.24, 13.07], [-6.55, 4.33, 15.06], [-6.69, 6.22, 17.47], [-4.77, 0.01, 6.8], [-5.56, 2.07, 8.79], [-6.36, 0.0, 10.92], [-3.71, 2.11, 12.97], [-4.76, 0.24, 15.14], [-4.86, 2.64, 16.92], [-3.18, 4.13, 6.8], [-3.97, 6.2, 8.79], [-4.77, 4.13, 10.92], [-2.1, 6.32, 12.9], [-3.18, 4.31, 14.92], [-3.69, 6.41, 17.09], [-1.59, 0.01, 6.8], [-2.38, 2.07, 8.79], [-3.18, 0.0, 10.92], [-0.47, 2.17, 13.0], [-1.65, 0.18, 14.98], [-1.84, 2.14, 17.26], [-15.92, 4.13, 6.8], [-0.79, 6.2, 8.79], [-1.58, 4.13, 10.92], [-14.88, 6.2, 12.95], [-0.17, 4.44, 15.05], [-0.34, 6.63, 17.04], [-14.33, 0.01, 6.8], [-15.12, 2.07, 8.79], [-15.92, 0.0, 10.92], [-13.22, 2.21, 13.0], [-14.47, 0.15, 14.88], [-14.59, 2.58, 16.79], [-4.24, 2.73, 29.06], [-1.1, 1.86, 29.04], [-6.26, 7.94, 28.26], [-2.13, 8.1, 28.25], [-4.21, 0.99, 27.99], [-7.35, 1.83, 27.96], [-5.29, 3.84, 26.07], [-2.16, 2.99, 26.07], [-4.13, 5.92, 25.55], [-4.16, 1.76, 25.56], [-2.99, 7.97, 24.94], [-6.15, 0.55, 24.94], [-4.17, 2.67, 23.24], [-1.0, 1.81, 23.21], [-6.14, 8.02, 22.64], [-2.16, 8.06, 22.61], [-4.15, 1.02, 22.05], [-7.32, 1.77, 22.05], [-5.39, 3.93, 20.26], [-2.28, 3.19, 20.37], [-4.12, 5.89, 19.92], [-4.3, 1.94, 19.83], [-2.96, 0.25, 18.85], [-6.21, 0.67, 19.06], [-12.2, 2.73, 29.06], [-9.06, 1.86, 29.04], [-14.22, 7.94, 28.26], [-10.09, 8.1, 28.25], [-12.17, 0.99, 27.99], [-15.31, 1.83, 27.96], [-13.26, 3.84, 26.07], [-10.12, 2.99, 26.07], [-12.1, 5.92, 25.55], [-12.13, 1.76, 25.56], [-10.96, 7.97, 24.94], [-14.11, 0.55, 24.94], [-12.12, 2.57, 23.19], [-8.98, 1.76, 23.21], [-14.13, 7.96, 22.59], [-10.14, 7.91, 22.63], [-12.14, 0.87, 22.06], [-15.26, 1.83, 22.06], [-13.31, 3.8, 20.24], [-10.11, 2.85, 20.22], [-12.12, 5.79, 19.84], [-12.13, 1.69, 19.87], [-10.87, 7.66, 19.05], [-13.9, 0.48, 18.97], [-0.26, 6.86, 29.06], [-13.04, 5.98, 29.04], [-2.27, 3.81, 28.26], [-14.07, 3.97, 28.25], [-0.23, 5.11, 27.99], [-3.37, 5.95, 27.96], [-1.31, 7.96, 26.07], [-14.1, 7.11, 26.07], [-0.15, 1.79, 25.55], [-0.18, 5.88, 25.56], [-14.94, 3.84, 24.94], [-2.17, 4.68, 24.94], [-0.17, 6.8, 23.18], [-12.95, 5.86, 23.21], [-2.18, 3.92, 22.65], [-14.12, 3.84, 22.62], [-0.19, 5.13, 22.02], [-3.29, 6.02, 22.1], [-1.31, 8.2, 20.08], [-14.11, 7.08, 20.24], [-0.29, 2.0, 19.93], [-0.28, 6.04, 19.8], [-15.02, 3.8, 19.11], [-2.21, 4.88, 19.15], [-8.22, 6.86, 29.06], [-5.08, 5.98, 29.04], [-10.24, 3.81, 28.26], [-6.11, 3.97, 28.25], [-8.19, 5.11, 27.99], [-11.33, 5.95, 27.96], [-9.28, 7.96, 26.07], [-6.14, 7.11, 26.07], [-8.12, 1.79, 25.55], [-8.15, 5.88, 25.56], [-6.97, 3.84, 24.94], [-10.13, 4.68, 24.94], [-8.15, 6.72, 23.27], [-4.98, 5.98, 23.23], [-10.15, 3.79, 22.61], [-6.14, 3.87, 22.63], [-8.14, 5.04, 22.13], [-11.28, 5.84, 22.06], [-9.26, 7.79, 20.33], [-5.95, 7.25, 20.32], [-8.17, 1.59, 19.85], [-7.93, 5.98, 20.05], [-7.1, 4.11, 19.08], [-10.33, 4.46, 18.9]], "largest_force_eV_per_A": 0.031}, "notes_on_the_results": {"warnings": ["In the joined cell, through much of the slab of Sn, some distances between neighbours have changed by about 0.3 Å beyond any strain, so it may no longer have the structure that is named."]}, "run_times": ["structure search with the learned potential PET-MAD and D3 (156 atoms): 199 s on 16 vCPUs (AMD EPYC).", "r²SCAN+rVV10 relaxation of a slab in our DFT code, 3 runs (60 to 156 atoms): 86 to 709 s each on 16 vCPUs (Intel Xeon).", "r²SCAN+rVV10 single point of a slab in our DFT code, 3 runs (60 to 156 atoms): 135 to 315 s each on 16 vCPUs (Intel Xeon)."]}